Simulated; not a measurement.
{"film": "densified amorphous SiO₂", "gas": "HF", "bond": "Si–O", "reaction": "Si–O + HF → Si–F + H–O", "method": "Plane-wave PAW DFT in VASP 6.6.1, at Γ, in fixed periodic cells with one molecule and no spin. The learned potential PET-MAD, with D3(BJ), proposed paths from each bond's roomiest sides, chose the bonds that DFT repeats, and chose the optimiser's steps. r²SCAN+rVV10 converged every minimum and saddle on its own forces at 400 eV, and relaxed down both sides of each saddle. Vibrations, and the energies that an outcome or a doubt quotes, are also at those settings. The other energies are single points at those structures, at 600 eV and with harder PAW datasets for most non-metals, in r²SCAN+rVV10, r²SCAN, rev-vdW-DF2 and PBE0-D3(BJ), of which the last three may prefer other structures. The top and the products were also tried as a triplet and with opposed spins, in r²SCAN+rVV10.", "cells": "The film is modelled by 5 periodic cells, with no surface, which were chosen from 12 for a low energy and a wide gap. Each was built from chosen groups, with no dangling bond, by Wooten, Winer and Weaire's bond switching on our own rough springs, at a chosen 2.7 g/cm³, so its chemistry is assumed, and a deposited film has more defects. The learned potential PET-MAD-S 1.6 then relaxed each, with or without a brief anneal, and kept whichever of 40 or more local disturbances lowered it, and r²SCAN+rVV10 relaxed it to zero stress. This record uses 3 of them, with their atoms relaxed again in VASP.", "atoms_in_a_cell": {"Si": 40, "O": 80}, "check_against_measurements": "These reactions missed our check against the literature, which is thin, and covers only H₂O and H₂ at Si–O, Ge–O, Si–Si and Si–N. With zero-point energies, r²SCAN+rVV10's lowest energies of reaction were 0.5 to 1.6 eV under four measured enthalpies, in silica, a sodium silicate and amorphous silicon, with one sign right. That mean error of 1.1 eV, or 530% of their size, misses both our first mark of 35% and the looser 0.3 eV that replaced it. Looking afterwards, we found each measured value between our lowest and typical ones, so these quickly made cells' most strained bonds are probably weaker than those that such measurements see. Only two of three measured orders were right, as H₂ came out harder to free from silicon than from its nitride. Two barriers met their mark of 25% on average, which says little: H₂'s release from silicon was 36% too high, and SiO₂'s typical barrier for H₂O matched a value that a model only extrapolates from the growth of cracks.", "known_errors": "In 14 such reactions of small molecules, all four functionals put the top too low against CCSD(T), by 0.16 to 0.23 eV on average (12 to 18%). So their agreement doesn't bound the error, and a rate may be 10³ to 10⁴ times too high at 25 °C, though tunnelling would raise the true one. Their energies of reaction were 0.03 to 0.05 eV off (4 to 8%). At 26 bonds in films, none of them a sulphide or selenide, our second DFT code agreed in r²SCAN+rVV10 to about 0.01 eV (1 to 2%). So did a 2×2×2 mesh, but for In₂O₃ and silicon's Si–Si, where it was 0.05 to 0.08 eV higher (3 to 13%). The search can miss the molecule's lowest pose near a bond, which leaves a barrier too low. The rest is by the learned potential. In a cell twice as wide, tops moved by 0.05 eV on average (3%) and products by 0.08 eV (13%), mostly down. The choice of random bonds leaves a typical value unsure by about 0.2 eV (11% of a top, and 27% of an energy of reaction), and a lowest value depends on these cells' few most strained bonds. In eight cases of silicon's compounds with no metal, a search with twice the effort moved no lowest or median top or energy of reaction by over 0.07 eV (7% of their mean size).", "definitions": "The molecule H–Y splits across one of the film's bonds M–X, to give M–Y and X–H. Here M is Si, X is O, and Y is the molecule's F. Energies over the free gas include the strain of making room in a cell of fixed volume, which a surface would spare, and which can outweigh the bonds' own energies in a dense film or for a large molecule. The molecule reacts alone, inside the film. A second molecule, a surface, a charge or a radical can lower the barrier greatly. Other reactions, as where H goes to an atom that isn't bonded to M, weren't searched, and may be easier or end lower. These products too may lie lower once they have moved further apart. The top is the path's highest saddle, and the barrier counts from the lowest minimum found before it, which is usually the intact molecule near the bond or bound to M. Its way through the film to that minimum isn't included, and may be the slower step. The potential also proposed other forms of the molecule and of the products near the path's two ends, and the ways between those and the path weren't followed. The energy of reaction is that of the products' lowest form found. Where the film relaxed lower once the gas was taken away, energies count from that. Rates are for one bond, by harmonic transition-state theory, with no tunnelling or back reaction. Only the molecule, M, X and X's own H vibrate, none more softly than 60 cm⁻¹. A prefactor goes with the barrier as given, and so holds the zero-point term. The rate at 1 bar is the rate once there times the chance that a molecule is there, in equilibrium with an ideal gas, and free energies have each gas at 1 bar. The film needn't last at these temperatures.", "search": "The cells have 480 such bonds. The potential searched 24 at random, and 24 more whose tops or products were their cell's lowest in a quicker look at the rest. At the random ones it found a saddle at 24. Those counts aren't DFT's. At each bond with a barrier the potential then tried eight more poses of the intact molecule, and any in which the film had moved far or settled was passed over. DFT relaxed the lowest if it looked likely to add at least 0.08 eV and a tenth to the barrier, beyond any lasting change of the film at the path's start. ", "summary_eV": {"the lowest top over the free gas": {"r²SCAN+rVV10": 0.24, "r²SCAN": 0.4, "rev-vdW-DF2": 0.41, "PBE0-D3(BJ)": 0.37}, "the barrier at the bond with the lowest top": {"r²SCAN+rVV10": 0.58, "r²SCAN": 0.57, "rev-vdW-DF2": 0.61, "PBE0-D3(BJ)": 0.56}, "the lowest energy of reaction": {"r²SCAN+rVV10": -1.23, "r²SCAN": -1.08, "rev-vdW-DF2": -0.86, "PBE0-D3(BJ)": -1.13}, "a typical top over the free gas": {"r²SCAN+rVV10": 1.02, "r²SCAN": 1.2, "rev-vdW-DF2": 1.12, "PBE0-D3(BJ)": 1.24, "note": "It's over 3 bonds. M and X stay bonded at 1 of them."}, "a typical barrier": {"r²SCAN+rVV10": 1.35, "r²SCAN": 1.37, "rev-vdW-DF2": 1.3, "PBE0-D3(BJ)": 1.41, "note": "It's over 3 bonds. M and X stay bonded at 1 of them."}, "a typical energy of reaction": {"r²SCAN+rVV10": 0.38, "r²SCAN": 0.57, "rev-vdW-DF2": 0.52, "PBE0-D3(BJ)": 0.59, "note": "It's over 3 bonds. M and X stay bonded at 1 of them."}}, "methods_agree_on": {"the sign of the lowest energy of reaction": true, "the sign of a typical energy of reaction": true, "the order of the bonds' tops": true, "the order of their energies of reaction": true}, "bonds": [{"cell": 1, "atoms_M_and_X": [30, 107], "chosen_for": "a low top", "outcome": "The path has one saddle.", "over_the_free_gas_and_the_bare_film_eV": {"before the top": {"r²SCAN+rVV10": -0.34, "r²SCAN": -0.16, "rev-vdW-DF2": -0.19, "PBE0-D3(BJ)": -0.19}, "top": {"r²SCAN+rVV10": 0.24, "r²SCAN": 0.4, "rev-vdW-DF2": 0.41, "PBE0-D3(BJ)": 0.37}, "products": {"r²SCAN+rVV10": -1.22, "r²SCAN": -1.07, "rev-vdW-DF2": -0.87, "PBE0-D3(BJ)": -1.13}}, "barrier_eV": {"r²SCAN+rVV10": 0.58, "r²SCAN": 0.57, "rev-vdW-DF2": 0.61, "PBE0-D3(BJ)": 0.56}, "r²SCAN+rVV10": {"zero-point_energies_to_add_eV": {"before the top": 0.08, "top": 0.01, "products": 0.09}, "top's_imaginary_wavenumber_with_the_rest_of_the_film_held_per_cm": 320, "bare_film": {"M's_neighbours_Å": "O 1.61, O 1.62, O 1.63, O 1.65", "X's_neighbours_Å": "Si 1.64, Si 1.65", "angles_at_X_from_M_degrees": [123], "distances_Å": {"M–X": 1.65}, "Bader_charges": {"M": 3.26, "X": -1.62}, "gap_at_Γ_eV": {"r²SCAN+rVV10": 6.28, "PBE0-D3(BJ)": 8.34}}, "before the top": {"distances_Å": {"M–X": 1.65, "M–Y": 3.26, "Y–H": 0.96, "X–H": 2.91}, "Bader_charges": {"M": 3.26, "X": -1.62, "Y": -0.8, "H": 0.75}, "Y's_neighbours_Å": "H 0.96", "gap_at_Γ_eV": {"r²SCAN+rVV10": 6.27, "PBE0-D3(BJ)": 8.33}}, "top": {"distances_Å": {"M–X": 1.79, "M–Y": 1.94, "Y–H": 1.03, "X–H": 1.43}, "Bader_charges": {"M": 3.27, "X": -1.59, "Y": -0.81, "H": 0.75}, "gap_at_Γ_eV": {"r²SCAN+rVV10": 6.07, "PBE0-D3(BJ)": 8.14}}, "products": {"distances_Å": {"M–X": 2.63, "M–Y": 1.59, "Y–H": 2.56, "X–H": 0.97}, "Bader_charges": {"M": 3.28, "X": -1.46, "Y": -0.86, "H": 0.66}, "Y's_neighbours_Å": "Si 1.59", "gap_at_Γ_eV": {"r²SCAN+rVV10": 6.31, "PBE0-D3(BJ)": 8.38}}, "atoms_about_M_at_the_top_Å": "Si(M) 0.00 0.00 0.00; O 0.98 1.28 0.02; O 0.51 -1.52 -0.33; O -0.73 0.30 -1.45; O(X) 0.05 -0.30 1.77; F(Y) -1.78 0.26 0.73; H(H) -1.34 0.01 1.63; Si 1.32 -0.83 2.63; O 2.64 -0.68 1.69; O -2.57 -1.53 -1.48; O 0.12 2.13 3.45; O 1.15 -2.36 3.10; O -1.96 2.89 2.12; O 1.58 0.08 3.95; O -3.02 0.61 3.03", "rates": {"25 °C": {"log10_prefactor_per_s": 13.6, "log10_rate_once_there_per_s": 3.8, "log10_rate_at_1_bar_per_s": 1.8, "its_range_over_the_methods": [-1.2, 1.8], "free_energy_of_reaction_eV": -0.72}, "400 °C": {"log10_prefactor_per_s": 13.0, "log10_rate_once_there_per_s": 8.6, "log10_rate_at_1_bar_per_s": 3.9, "its_range_over_the_methods": [2.6, 3.9], "free_energy_of_reaction_eV": -0.18}, "900 °C": {"log10_prefactor_per_s": 12.8, "log10_rate_once_there_per_s": 10.3, "log10_rate_at_1_bar_per_s": 4.8, "its_range_over_the_methods": [4.0, 4.8], "free_energy_of_reaction_eV": 0.51}}}}, {"cell": 1, "atoms_M_and_X": [34, 107], "chosen_for": "low products", "outcome": "The path has one saddle. The barrier counts from another minimum of the molecule's, which lies 0.35 eV under the path's start.", "over_the_free_gas_and_the_bare_film_eV": {"before the top": {"r²SCAN+rVV10": -0.34, "r²SCAN": -0.17, "rev-vdW-DF2": -0.19, "PBE0-D3(BJ)": -0.2}, "top": {"r²SCAN+rVV10": 0.52, "r²SCAN": 0.7, "rev-vdW-DF2": 0.64, "PBE0-D3(BJ)": 0.71}, "products": {"r²SCAN+rVV10": -1.23, "r²SCAN": -1.08, "rev-vdW-DF2": -0.86, "PBE0-D3(BJ)": -1.13}}, "barrier_eV": {"r²SCAN+rVV10": 0.86, "r²SCAN": 0.87, "rev-vdW-DF2": 0.83, "PBE0-D3(BJ)": 0.91}, "r²SCAN+rVV10": {"zero-point_energies_to_add_eV": {"before the top": 0.08, "top": -0.01, "products": 0.11}, "top's_imaginary_wavenumber_with_the_rest_of_the_film_held_per_cm": 588, "bare_film": {"M's_neighbours_Å": "O 1.61, O 1.62, O 1.63, O 1.64", "X's_neighbours_Å": "Si 1.64, Si 1.65", "angles_at_X_from_M_degrees": [123], "distances_Å": {"M–X": 1.64}, "Bader_charges": {"M": 3.26, "X": -1.62}, "gap_at_Γ_eV": {"r²SCAN+rVV10": 6.28, "PBE0-D3(BJ)": 8.34}}, "before the top": {"distances_Å": {"M–X": 1.64, "M–Y": 4.42, "Y–H": 0.96, "X–H": 2.85}, "Bader_charges": {"M": 3.26, "X": -1.62, "Y": -0.8, "H": 0.75}, "Y's_neighbours_Å": "H 0.96", "gap_at_Γ_eV": {"r²SCAN+rVV10": 6.27, "PBE0-D3(BJ)": 8.33}}, "top": {"distances_Å": {"M–X": 1.78, "M–Y": 1.89, "Y–H": 1.19, "X–H": 1.18}, "Bader_charges": {"M": 3.27, "X": -1.57, "Y": -0.8, "H": 0.7}, "gap_at_Γ_eV": {"r²SCAN+rVV10": 6.16, "PBE0-D3(BJ)": 8.22}}, "products": {"distances_Å": {"M–X": 4.13, "M–Y": 1.59, "Y–H": 2.17, "X–H": 0.97}, "Bader_charges": {"M": 3.27, "X": -1.48, "Y": -0.86, "H": 0.67}, "Y's_neighbours_Å": "Si 1.59", "gap_at_Γ_eV": {"r²SCAN+rVV10": 6.18, "PBE0-D3(BJ)": 8.27}}, "atoms_about_M_at_the_top_Å": "Si(M) 0.00 0.00 0.00; O 0.04 -1.58 0.31; O 0.51 0.90 1.26; O 1.34 0.16 -0.99; O(X) -1.09 0.67 -1.24; F(Y) -1.77 0.03 0.67; H(H) -1.92 0.47 -0.43; Si 2.88 0.16 -0.48; Si 0.32 2.47 1.60; Si -0.84 0.80 -2.88; O -0.96 2.92 0.73; O -1.01 -0.56 3.09; O -0.43 -0.71 -3.29; O 0.16 2.05 -3.01; O -3.24 -2.41 0.32; O -4.14 1.33 0.33; O -3.42 0.45 2.78; O -2.10 1.15 -3.82", "rates": {"25 °C": {"log10_prefactor_per_s": 13.6, "log10_rate_once_there_per_s": -0.9, "log10_rate_at_1_bar_per_s": -2.9, "its_range_over_the_methods": [-6.3, -2.9], "free_energy_of_reaction_eV": -0.71}, "400 °C": {"log10_prefactor_per_s": 12.7, "log10_rate_once_there_per_s": 6.3, "log10_rate_at_1_bar_per_s": 1.6, "its_range_over_the_methods": [0.1, 1.6], "free_energy_of_reaction_eV": -0.15}, "900 °C": {"log10_prefactor_per_s": 12.5, "log10_rate_once_there_per_s": 8.8, "log10_rate_at_1_bar_per_s": 3.3, "its_range_over_the_methods": [2.5, 3.3], "free_energy_of_reaction_eV": 0.57}}}, "doubts": ["Some of these results are doubtful; see the notes after them."], "notes_on_the_results": {"doubts": ["The path's stretches weren't all joined by saddles' own descents, so it may have a further hump."]}}, {"cell": 2, "atoms_M_and_X": [3, 58], "chosen_for": "being typical", "outcome": "The path has one saddle. The barrier counts from another minimum of the molecule's, which lies 0.52 eV under the path's start. With the rest of the film held, the reacting atoms have no unstable vibration at the top, so their softest stands in for it, and any rate is rougher. M and X stay bonded in the products.", "over_the_free_gas_and_the_bare_film_eV": {"before the top": {"r²SCAN+rVV10": -0.08, "r²SCAN": 0.09, "rev-vdW-DF2": 0.07, "PBE0-D3(BJ)": 0.09}, "top": {"r²SCAN+rVV10": 1.03, "r²SCAN": 1.21, "rev-vdW-DF2": 1.13, "PBE0-D3(BJ)": 1.25}, "products": {"r²SCAN+rVV10": 0.56, "r²SCAN": 0.75, "rev-vdW-DF2": 0.64, "PBE0-D3(BJ)": 0.78}}, "barrier_eV": {"r²SCAN+rVV10": 1.11, "r²SCAN": 1.12, "rev-vdW-DF2": 1.06, "PBE0-D3(BJ)": 1.16}, "r²SCAN+rVV10": {"zero-point_energies_to_add_eV": {"before the top": 0.08, "top": 0.04, "products": 0.11}, "bare_film": {"M's_neighbours_Å": "O 1.62, O 1.62, O 1.63, O 1.63", "X's_neighbours_Å": "Si 1.62, Si 1.62", "angles_at_X_from_M_degrees": [139], "distances_Å": {"M–X": 1.62}, "Bader_charges": {"M": 3.27, "X": -1.64}, "gap_at_Γ_eV": {"r²SCAN+rVV10": 6.2, "PBE0-D3(BJ)": 8.25}}, "before the top": {"distances_Å": {"M–X": 1.63, "M–Y": 4.66, "Y–H": 0.94, "X–H": 3.17}, "Bader_charges": {"M": 3.27, "X": -1.64, "Y": -0.79, "H": 0.77}, "Y's_neighbours_Å": "H 0.94", "gap_at_Γ_eV": {"r²SCAN+rVV10": 6.18, "PBE0-D3(BJ)": 8.23}}, "top": {"distances_Å": {"M–X": 1.79, "M–Y": 2.01, "Y–H": 1.31, "X–H": 1.07}, "Bader_charges": {"M": 3.27, "X": -1.56, "Y": -0.82, "H": 0.68}, "gap_at_Γ_eV": {"r²SCAN+rVV10": 6.16, "PBE0-D3(BJ)": 8.21}}, "products": {"distances_Å": {"M–X": 1.89, "M–Y": 1.72, "Y–H": 2.33, "X–H": 1.0}, "Bader_charges": {"M": 3.28, "X": -1.52, "Y": -0.87, "H": 0.68}, "Y's_neighbours_Å": "Si 1.72", "gap_at_Γ_eV": {"r²SCAN+rVV10": 6.11, "PBE0-D3(BJ)": 8.15}}, "atoms_about_M_at_the_top_Å": "Si(M) 0.00 0.00 0.00; O -0.35 1.00 -1.23; O -0.73 -1.46 -0.07; O -0.64 0.67 1.36; O(X) 1.67 0.43 0.50; F(Y) 1.35 -0.92 -1.17; H(H) 2.01 -0.23 -0.27; Si 0.13 1.24 -2.76; Si 2.80 1.66 0.56; O 2.05 -2.30 1.24; O 0.24 -0.16 -3.57; O -0.04 -2.96 -2.26; O 2.05 3.08 0.76; O 3.46 1.67 -0.93; Si 3.06 -2.65 0.00; O 3.96 -1.43 -0.62; O 3.73 1.17 1.76; O 2.35 -3.43 -1.22; Si 1.55 -3.18 -2.63; O 2.15 -1.91 -3.44", "rates": {"25 °C": {"log10_prefactor_per_s": 12.9, "log10_rate_once_there_per_s": -5.8, "log10_rate_at_1_bar_per_s": -12.5, "its_range_over_the_methods": [-16.2, -12.5], "free_energy_of_reaction_eV": 1.1}, "400 °C": {"log10_prefactor_per_s": 12.5, "log10_rate_once_there_per_s": 4.2, "log10_rate_at_1_bar_per_s": -2.8, "its_range_over_the_methods": [-4.4, -2.8], "free_energy_of_reaction_eV": 1.7}, "900 °C": {"log10_prefactor_per_s": 12.3, "log10_rate_once_there_per_s": 7.5, "log10_rate_at_1_bar_per_s": 0.7, "its_range_over_the_methods": [-0.3, 0.7], "free_energy_of_reaction_eV": 2.48}}}}, {"cell": 2, "atoms_M_and_X": [37, 41], "chosen_for": "being typical", "outcome": "The path has one saddle. The barrier counts from another minimum of the molecule's, which lies 1.15 eV under the path's start.", "over_the_free_gas_and_the_bare_film_eV": {"before the top": {"r²SCAN+rVV10": -0.51, "r²SCAN": -0.34, "rev-vdW-DF2": -0.37, "PBE0-D3(BJ)": -0.35}, "top": {"r²SCAN+rVV10": 1.02, "r²SCAN": 1.21, "rev-vdW-DF2": 1.1, "PBE0-D3(BJ)": 1.26}, "products": {"r²SCAN+rVV10": 0.28, "r²SCAN": 0.48, "rev-vdW-DF2": 0.43, "PBE0-D3(BJ)": 0.51}}, "barrier_eV": {"r²SCAN+rVV10": 1.53, "r²SCAN": 1.55, "rev-vdW-DF2": 1.47, "PBE0-D3(BJ)": 1.61}, "r²SCAN+rVV10": {"zero-point_energies_to_add_eV": {"before the top": 0.08, "top": 0.0, "products": 0.12}, "top's_imaginary_wavenumber_with_the_rest_of_the_film_held_per_cm": 203, "bare_film": {"M's_neighbours_Å": "O 1.63, O 1.63, O 1.64, O 1.64", "X's_neighbours_Å": "Si 1.62, Si 1.63", "angles_at_X_from_M_degrees": [148], "distances_Å": {"M–X": 1.63}, "Bader_charges": {"M": 3.26, "X": -1.64}, "gap_at_Γ_eV": {"r²SCAN+rVV10": 6.2, "PBE0-D3(BJ)": 8.25}}, "before the top": {"distances_Å": {"M–X": 1.62, "M–Y": 4.21, "Y–H": 0.95, "X–H": 4.78}, "Bader_charges": {"M": 3.26, "X": -1.64, "Y": -0.8, "H": 0.76}, "Y's_neighbours_Å": "H 0.95", "gap_at_Γ_eV": {"r²SCAN+rVV10": 6.24, "PBE0-D3(BJ)": 8.29}}, "top": {"distances_Å": {"M–X": 1.79, "M–Y": 1.99, "Y–H": 1.21, "X–H": 1.15}, "Bader_charges": {"M": 3.26, "X": -1.56, "Y": -0.8, "H": 0.68}, "gap_at_Γ_eV": {"r²SCAN+rVV10": 6.11, "PBE0-D3(BJ)": 8.17}}, "products": {"distances_Å": {"M–X": 2.73, "M–Y": 1.6, "Y–H": 2.32, "X–H": 0.98}, "Bader_charges": {"M": 3.26, "X": -1.47, "Y": -0.86, "H": 0.66}, "Y's_neighbours_Å": "Si 1.60", "gap_at_Γ_eV": {"r²SCAN+rVV10": 6.07, "PBE0-D3(BJ)": 8.14}}, "atoms_about_M_at_the_top_Å": "Si(M) 0.00 0.00 0.00; O 0.37 -1.02 -1.23; O -1.56 0.36 0.37; O 0.65 1.41 -0.57; O(X) 0.83 0.05 1.59; F(Y) -0.19 -1.74 0.94; H(H) 0.40 -1.01 1.69; Si -0.08 2.40 -1.61; Si 1.65 0.77 2.84; O -1.95 -0.86 2.64; O -2.84 -2.35 0.59; O 2.54 1.90 2.12; Si -2.31 -2.37 2.11; O 3.24 -1.97 1.82; O 0.64 1.13 4.06; O -1.15 -3.40 2.58; O 2.57 -0.33 3.59; O 1.10 -4.11 1.30; O 1.28 -2.68 3.46; Si 2.71 -1.91 3.34; Si 0.39 -3.84 2.74", "rates": {"25 °C": {"log10_prefactor_per_s": 13.3, "log10_rate_once_there_per_s": -12.6, "log10_rate_at_1_bar_per_s": -12.7, "its_range_over_the_methods": [-15.7, -12.7], "free_energy_of_reaction_eV": 0.8}, "400 °C": {"log10_prefactor_per_s": 12.5, "log10_rate_once_there_per_s": 1.0, "log10_rate_at_1_bar_per_s": -2.4, "its_range_over_the_methods": [-4.1, -2.4], "free_energy_of_reaction_eV": 1.37}, "900 °C": {"log10_prefactor_per_s": 12.3, "log10_rate_once_there_per_s": 5.7, "log10_rate_at_1_bar_per_s": 0.9, "its_range_over_the_methods": [-0.1, 0.9], "free_energy_of_reaction_eV": 2.11}}}}, {"cell": 3, "atoms_M_and_X": [2, 98], "chosen_for": "a low top", "outcome": "The path has one saddle. The barrier counts from another minimum of the molecule's, which lies 0.36 eV under the path's start.", "over_the_free_gas_and_the_bare_film_eV": {"before the top": {"r²SCAN+rVV10": -0.22, "r²SCAN": -0.04, "rev-vdW-DF2": -0.06, "PBE0-D3(BJ)": -0.04}, "top": {"r²SCAN+rVV10": 0.3, "r²SCAN": 0.49, "rev-vdW-DF2": 0.42, "PBE0-D3(BJ)": 0.52}, "products": {"r²SCAN+rVV10": -1.09, "r²SCAN": -0.91, "rev-vdW-DF2": -0.89, "PBE0-D3(BJ)": -0.88}}, "barrier_eV": {"r²SCAN+rVV10": 0.52, "r²SCAN": 0.53, "rev-vdW-DF2": 0.48, "PBE0-D3(BJ)": 0.55}, "r²SCAN+rVV10": {"zero-point_energies_to_add_eV": {"before the top": 0.05, "top": 0.0, "products": 0.11}, "top's_imaginary_wavenumber_with_the_rest_of_the_film_held_per_cm": 368, "bare_film": {"M's_neighbours_Å": "O 1.60, O 1.62, O 1.63, O 1.65", "X's_neighbours_Å": "Si 1.65, Si 1.65", "angles_at_X_from_M_degrees": [124], "distances_Å": {"M–X": 1.65}, "Bader_charges": {"M": 3.25, "X": -1.63}, "gap_at_Γ_eV": {"r²SCAN+rVV10": 6.13, "PBE0-D3(BJ)": 8.19}}, "before the top": {"distances_Å": {"M–X": 1.68, "M–Y": 1.84, "Y–H": 1.09, "X–H": 3.12}, "Bader_charges": {"M": 3.28, "X": -1.62, "Y": -0.82, "H": 0.73}, "Y's_neighbours_Å": "H 1.09, Si 1.84", "gap_at_Γ_eV": {"r²SCAN+rVV10": 5.76, "PBE0-D3(BJ)": 7.81}}, "top": {"distances_Å": {"M–X": 1.78, "M–Y": 1.96, "Y–H": 1.1, "X–H": 1.27}, "Bader_charges": {"M": 3.26, "X": -1.58, "Y": -0.79, "H": 0.71}, "gap_at_Γ_eV": {"r²SCAN+rVV10": 6.15, "PBE0-D3(BJ)": 8.21}}, "products": {"distances_Å": {"M–X": 3.02, "M–Y": 1.58, "Y–H": 2.45, "X–H": 0.97}, "Bader_charges": {"M": 3.28, "X": -1.49, "Y": -0.85, "H": 0.67}, "Y's_neighbours_Å": "Si 1.58", "gap_at_Γ_eV": {"r²SCAN+rVV10": 5.98, "PBE0-D3(BJ)": 8.07}}, "atoms_about_M_at_the_top_Å": "Si(M) 0.00 0.00 0.00; O -0.45 0.04 1.55; O 0.60 1.35 -0.71; O 1.35 -0.92 0.21; O(X) -0.61 -1.03 -1.32; F(Y) -1.83 0.51 -0.48; H(H) -1.62 -0.28 -1.21; Si 2.39 -1.23 -0.99; Si 1.65 1.37 -1.96; O -2.04 -2.05 1.05; Si -0.02 -2.50 -1.83; O 1.59 -2.28 -1.96; O -0.46 -3.53 -0.66; O -3.22 0.35 1.62; O -1.60 3.01 -1.25; Si -3.39 -1.21 1.35; O -2.65 1.11 -2.98; O -0.63 -3.01 -3.23; O -3.51 -1.32 -2.44; Si -3.90 0.08 -3.11", "rates": {"25 °C": {"log10_prefactor_per_s": 13.7, "log10_rate_once_there_per_s": 4.9, "log10_rate_at_1_bar_per_s": 0.6, "its_range_over_the_methods": [-3.1, 0.6], "free_energy_of_reaction_eV": -0.56}, "400 °C": {"log10_prefactor_per_s": 13.5, "log10_rate_once_there_per_s": 9.6, "log10_rate_at_1_bar_per_s": 3.1, "its_range_over_the_methods": [1.5, 3.1], "free_energy_of_reaction_eV": 0.01}, "900 °C": {"log10_prefactor_per_s": 13.5, "log10_rate_once_there_per_s": 11.2, "log10_rate_at_1_bar_per_s": 4.1, "its_range_over_the_methods": [3.2, 4.1], "free_energy_of_reaction_eV": 0.74}}}}, {"cell": 3, "atoms_M_and_X": [27, 103], "chosen_for": "being typical", "outcome": "The path has 2 saddles.", "over_the_free_gas_and_the_bare_film_eV": {"before the top": {"r²SCAN+rVV10": -0.41, "r²SCAN": -0.24, "rev-vdW-DF2": -0.25, "PBE0-D3(BJ)": -0.23}, "top": {"r²SCAN+rVV10": 1.0, "r²SCAN": 1.19, "rev-vdW-DF2": 1.13, "PBE0-D3(BJ)": 1.22}, "products": {"r²SCAN+rVV10": 0.32, "r²SCAN": 0.5, "rev-vdW-DF2": 0.48, "PBE0-D3(BJ)": 0.49}}, "barrier_eV": {"r²SCAN+rVV10": 1.42, "r²SCAN": 1.43, "rev-vdW-DF2": 1.38, "PBE0-D3(BJ)": 1.45}, "r²SCAN+rVV10": {"zero-point_energies_to_add_eV": {"before the top": 0.08, "top": 0.0, "products": 0.1}, "top's_imaginary_wavenumber_with_the_rest_of_the_film_held_per_cm": 476, "each_step's_start,_saddle_and_end_over_the_path's_start,_at_the_search's_settings,_eV": [[0.0, 1.35, 1.04], [1.04, 1.25, 0.76]], "bare_film": {"M's_neighbours_Å": "O 1.62, O 1.62, O 1.63, O 1.63", "X's_neighbours_Å": "Si 1.63, Si 1.63", "angles_at_X_from_M_degrees": [131], "distances_Å": {"M–X": 1.63}, "Bader_charges": {"M": 3.26, "X": -1.63}, "gap_at_Γ_eV": {"r²SCAN+rVV10": 6.13, "PBE0-D3(BJ)": 8.19}}, "before the top": {"distances_Å": {"M–X": 1.63, "M–Y": 5.15, "Y–H": 0.95, "X–H": 6.09}, "Bader_charges": {"M": 3.26, "X": -1.63, "Y": -0.8, "H": 0.76}, "Y's_neighbours_Å": "H 0.95", "gap_at_Γ_eV": {"r²SCAN+rVV10": 6.13, "PBE0-D3(BJ)": 8.19}}, "top": {"distances_Å": {"M–X": 1.75, "M–Y": 1.96, "Y–H": 1.23, "X–H": 1.14}, "Bader_charges": {"M": 3.27, "X": -1.57, "Y": -0.81, "H": 0.7}, "gap_at_Γ_eV": {"r²SCAN+rVV10": 6.09, "PBE0-D3(BJ)": 8.16}}, "products": {"distances_Å": {"M–X": 3.19, "M–Y": 1.59, "Y–H": 1.83, "X–H": 0.96}, "Bader_charges": {"M": 3.28, "X": -1.49, "Y": -0.85, "H": 0.68}, "Y's_neighbours_Å": "Si 1.59", "gap_at_Γ_eV": {"r²SCAN+rVV10": 6.1, "PBE0-D3(BJ)": 8.16}}, "atoms_about_M_at_the_top_Å": "Si(M) 0.00 0.00 0.00; O 0.76 0.33 1.40; O 0.25 1.05 -1.23; O -1.57 0.27 0.42; O(X) -0.25 -1.68 -0.44; F(Y) 1.68 -0.78 -0.62; H(H) 0.87 -1.69 -0.68; Si 1.48 1.76 1.66; Si -1.53 -2.71 -0.64; O -2.77 -2.03 0.11; O 0.03 -1.50 -3.33; O 3.14 -1.33 1.81; O -1.84 -3.00 -2.18; O 1.84 -3.56 1.41; O -1.10 -4.12 -0.04; O 3.69 -2.17 -0.71; Si 4.23 -1.35 0.57; O 2.73 -1.87 -3.06", "rates": {"25 °C": {"log10_prefactor_per_s": 13.6, "log10_rate_once_there_per_s": -10.3, "log10_rate_at_1_bar_per_s": -11.3, "its_range_over_the_methods": [-14.9, -11.3], "free_energy_of_reaction_eV": 0.83}, "400 °C": {"log10_prefactor_per_s": 12.8, "log10_rate_once_there_per_s": 2.2, "log10_rate_at_1_bar_per_s": -2.1, "its_range_over_the_methods": [-3.7, -2.1], "free_energy_of_reaction_eV": 1.38}, "900 °C": {"log10_prefactor_per_s": 12.6, "log10_rate_once_there_per_s": 6.5, "log10_rate_at_1_bar_per_s": 1.2, "its_range_over_the_methods": [0.2, 1.2], "free_energy_of_reaction_eV": 2.08}}}}], "run_times": ["r²SCAN+rVV10 relaxation of the film alone, in VASP, 3 runs (120 atoms): 220 to 468 s each on 16 vCPUs (AMD EPYC).", "a search for the reaction's paths with the learned potential PET-MAD and D3(BJ), 3 runs (122 atoms): 3,375 to 4,135 s each on 8 vCPUs (AMD EPYC).", "r²SCAN+rVV10 search for the saddle and its two sides, in VASP, with the learned potential PET-MAD choosing the steps, 6 runs (122 atoms): 1,169 to 3,162 s each on 16 vCPUs (AMD EPYC, Intel Xeon).", "r²SCAN+rVV10 relaxation of the products, in VASP, with the learned potential PET-MAD choosing the steps, 6 runs (122 atoms): 156 to 356 s each on 16 vCPUs (AMD EPYC, Intel Xeon).", "r²SCAN+rVV10 relaxation of the film once the gas is taken out, in VASP, with the learned potential PET-MAD choosing the steps, 6 runs (120 atoms): 215 to 370 s each on 16 vCPUs (AMD EPYC, Intel Xeon).", "a search for the molecule's other poses with the learned potential PET-MAD and D3(BJ), 6 runs (122 atoms): 66 to 112 s each on 4 vCPUs (AMD EPYC).", "r²SCAN+rVV10 relaxation of the intact molecule, in VASP, with the learned potential PET-MAD choosing the steps, 3 runs (122 atoms): 300 to 1,212 s each on 16 vCPUs (AMD EPYC, Intel Xeon).", "single points in r²SCAN+rVV10, then rev-vdW-DF2, then r²SCAN, then PBE0-D3(BJ), in VASP, 22 runs (2 to 122 atoms): 238 to 2,096 s each on 16 vCPUs (AMD EPYC, Intel Xeon).", "r²SCAN+rVV10 vibrations of the reacting atoms, by finite differences, in VASP, 24 runs (120 to 122 atoms): 488 to 2,376 s each on 16 vCPUs (AMD EPYC, Intel Xeon).", "r²SCAN+rVV10 single points with no spin, opposed spins and as a triplet, in VASP, 12 runs (122 atoms): 505 to 1,722 s each on 16 vCPUs (AMD EPYC, Intel Xeon).", "r²SCAN+rVV10 relaxation and vibrations of the free gas, in VASP (2 atoms): 341 s on 16 vCPUs (Intel Xeon)."]}